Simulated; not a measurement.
{"formula": "Li4GeO4", "space_group": "Cmcm", "property": "spin–orbit splittings at the band edges", "method": {"name": "r²SCAN with spin–orbit coupling", "program": "dft", "known_error": "In our tests on 11 semiconductors with no atom heavier than tellurium, r²SCAN's split-off energies were typically 5% under the measured ones (in Carrier and Wei, arXiv:cond-mat/0403409), while its gaps are usually too narrow, and its spin splittings have had only one test against measurement (Sakano et al., arXiv:1205.3005)."}, "notes": ["The bands, and so the gap, were made self-consistent with spin–orbit coupling, with no atom moved.", "The crystal has an inversion, which with time reversal keeps every level twofold, so no band's spins are split.", "The remaining notes are on the crystal's structure and ground state.", "The gap in r²SCAN is typically 20 to 30% too narrow, by our tests."], "caution": "The crystal's structure or ground state is in some doubt; see the notes after the results.", "structure": {"cell": {"a": 7.754, "b": 7.307, "c": 6.038}, "sites": [["Li", "8e", 0.1612, 0, 0], ["Li", "8g", 0.1474, 0.2721, 0.25], ["Ge", "4c", 0, 0.6601, 0.25], ["O", "8f", 0, 0.2042, 0.5067], ["O", "8g", 0.1951, 0.5366, 0.25]], "relaxed_in": "r²SCAN", "starting_structure": "a measured one from the Crystallography Open Database"}, "values": {"r²SCAN_gap_without_the_coupling_eV": 5.04, "r²SCAN_gap_with_the_coupling_eV": 5.04, "valence_top_at": "Γ", "conduction_bottom_at": "Γ", "valence_spin_splitting_meV": 0, "valence_spin_splitting_coefficient_α_eV_Å": 0, "conduction_spin_splitting_meV": 0, "conduction_spin_splitting_coefficient_α_eV_Å": 0}, "ground_state": {"method": "r²SCAN", "program": "dft", "energy_above_hull_meV_per_atom": 0, "magnetic_order": "none"}, "notes_on_the_results": {"notes": ["Without the coupling, neither edge is a threefold level that lies clear of the other bands, so no split-off energy is given.", "The remaining notes are on the crystal's structure and ground state.", "Learned potentials relaxed some other structures of this formula and put them higher, and DFT didn't calculate them, so one may still be lower."]}, "run_times": {"this_property": ["r²SCAN+SOC single point with band energies (18 atoms, 60 k-points, with a search for the band edges over many further k-points): 18 s on 16 vCPUs (AMD EPYC)."]}}